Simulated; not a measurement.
{"formula": "LaY7O12", "space_group": "I2_12_12_1", "property": "Seebeck coefficient against doping and temperature", "of": {"carriers": "electrons"}, "method": {"name": "Boltzmann equation at a constant relaxation time, on HSE06's bands with spin–orbit coupling, as our own script fitted them to its levels and r²SCAN's", "program": "The DFT code and BoltzTraP2 26.3.1", "known_error": "In our only tests with gaps over 1 eV in r²SCAN, on three oxides and TiCoSb, whose gaps reach 2.2 eV, it fell short of all 14 measured coefficients, typically by a third."}, "notes": ["BoltzTraP2 interpolated the bands from 93 k-points that symmetry leaves distinct, and misses further points near the edges by about 2 meV.", "Each mass is that of one parabolic band with as many electrons and the same conductivity or Seebeck coefficient.", "The values without an axis are for grains of all orientations side by side.", "While one sign of carrier conducts, the coefficient depends on how the relaxation time changes with energy, and not on its length. The second set of values has scattering in proportion to the density of states, which in doped crystals missed measurements by more, nearly always falling short, and sometimes had the wrong sign.", "The highest power factor is sought among the dopings of 10¹⁷ to 10²¹ per cm³ that give the coefficient the carriers' own sign, and leave the Fermi level within 0.5 eV of the gap.", "Doping only moves the Fermi level in the static crystal's bands, which is crude at 10²¹ per cm³. Phonon drag and polarons are left out, and whether the crystal can be so doped or so heated isn't calculated.", "The remaining notes are on the crystal's structure and ground state.", "The gap in r²SCAN is typically 20 to 30% too narrow, by our tests."], "caution": "Some of these results are doubtful; see the notes after them.", "structure": {"cell": {"a": 10.697, "b": 10.707, "c": 10.721}, "sites": [["La", "4c", 0, 0.25, 0.2214], ["Y", "4a", 0.2852, 0, 0.25], ["Y", "4a", 0.7786, 0, 0.25], ["Y", "4b", 0.25, 0.214, 0], ["Y", "4b", 0.25, 0.7178, 0], ["Y", "4c", 0, 0.25, 0.7172], ["Y", "8d", 0.0025, 0.4989, 0.9955], ["O", "8d", 0.0977, 0.141, 0.869], ["O", "8d", 0.104, 0.3658, 0.3765], ["O", "8d", 0.1289, 0.4001, 0.6432], ["O", "8d", 0.1335, 0.0897, 0.134], ["O", "8d", 0.1394, 0.1305, 0.5988], ["O", "8d", 0.146, 0.3711, 0.0971]], "relaxed_in": "r²SCAN", "starting_structure": "a guess, made by putting other elements into another crystal's structure, and relaxing or resizing it with learned potentials"}, "values": {"net_doping_per_cm3": [1e+18, 1e+19, 1e+20, 1e+21], "seebeck_coefficient_microvolt_per_K": {"300 K": [-416, -224, -75, null], "600 K": [-507, -311, -135, -16], "900 K": [-561, -364, -177, -31]}, "seebeck_coefficient_with_scattering_by_density_of_states_microvolt_per_K": {"300 K": [-364, -178, -44, null], "600 K": [-454, -259, -90, 31], "900 K": [-505, -308, -126, 21]}, "seebeck_coefficient_by_axis_microvolt_per_K": {"a": {"300 K": [-416, -224, -75, null], "600 K": [-507, -311, -135, -20], "900 K": [-562, -364, -179, -34]}, "b": {"300 K": [-416, -224, -75, null], "600 K": [-507, -312, -135, -19], "900 K": [-561, -364, -178, -33]}, "c": {"300 K": [-416, -225, -75, null], "600 K": [-507, -311, -134, -9], "900 K": [-559, -362, -176, -24]}}, "conductivity_over_relaxation_time_1e18_per_ohm_m_s": {"300 K": [0.05, 0.49, 4.6, null], "600 K": [0.047, 0.46, 4.4, 26], "900 K": [0.043, 0.43, 4.0, 22]}, "conductivity_over_relaxation_time_by_axis_1e18_per_ohm_m_s": {"a": {"300 K": [0.051, 0.5, 4.7, null], "600 K": [0.048, 0.48, 4.5, 28], "900 K": [0.044, 0.44, 4.2, 24]}, "b": {"300 K": [0.049, 0.49, 4.6, null], "600 K": [0.046, 0.46, 4.4, 26], "900 K": [0.043, 0.43, 4.0, 22]}, "c": {"300 K": [0.049, 0.48, 4.5, null], "600 K": [0.046, 0.45, 4.3, 23], "900 K": [0.042, 0.42, 3.9, 20]}}, "fermi_level_above_the_conduction_band_bottom_eV": {"300 K": [-0.06, 0.01, 0.13, null], "600 K": [-0.18, -0.05, 0.11, 0.49], "900 K": [-0.32, -0.13, 0.08, 0.45]}, "conductivity_mass_in_electron_masses": {"300 K": [0.57, 0.57, 0.62, null], "600 K": [0.6, 0.61, 0.64, 1.1], "900 K": [0.65, 0.66, 0.7, 1.3]}, "seebeck_mass_in_electron_masses": {"300 K": [0.55, 0.55, 0.56, null], "600 K": [0.56, 0.56, 0.57, 0.27], "900 K": [0.56, 0.56, 0.56, 0.34]}, "highest_power_factor_over_relaxation_time_1e10_W_per_m_K2_s": {"300 K": 3.0, "600 K": 8.0, "900 K": 13}, "doping_at_that_power_factor_per_cm3": {"300 K": 3e+19, "600 K": 9e+19, "900 K": 1e+20}, "seebeck_coefficient_at_that_power_factor_microvolt_per_K": {"300 K": -137, "600 K": -140, "900 K": -155}, "gap_of_these_bands_eV": 5.29}, "ground_state": {"method": "r²SCAN", "program": "dft", "energy_above_hull_meV_per_atom": 13, "magnetic_order": "none"}, "notes_on_the_results": {"notes": ["The bands are r²SCAN's, corrected by a fit to HSE06's own levels at 35 k-points. Near the edges the fit misses a point that is left out of it by about 3 meV, on average.", "The bands have a gap of 5.29 eV, against a gap of 4.29 eV in r²SCAN with spin–orbit coupling. HSE06 places f bands only roughly, so these results would be unreliable if the narrow f bands of La lay near a band edge, which this calculation doesn't tell.", "Within 0.3 eV of their bottom, the conduction bands have minima at Γ (one valley).", "A null Seebeck coefficient at one doping is where the Fermi level would lie over 0.5 eV beyond the gap, which wasn't calculated."]}, "run_times": {"this_property": ["r²SCAN+SOC single point with band energies, 7 runs (40 atoms, 3×3×3 k-mesh): from 44 s (bands at 5 k-points) to 2.6 min (bands at 41 k-points) on 16 vCPUs (AMD EPYC), summing to 11 min.", "Gaussian-process model of a hybrid's correction to the bands, 3 runs: 1 to 2 s each on 4 vCPUs (Intel Xeon), summing to 5 s.", "HSE06+SOC single point with band energies, 5 runs (40 atoms, 2×2×2 k-mesh, bands at 6 k-points, light settings): 3.0 to 4.4 min each on 32 vCPUs (AMD EPYC), summing to 19 min.", "BoltzTraP2, band interpolation and Boltzmann transport (40 atoms, 68 bands, 93 irreducible k-points): 9 s on 4 vCPUs (Intel Xeon).", "BoltzTraP2, band interpolation and search for valleys (40 atoms, 68 bands, 93 irreducible k-points): 2 s on 4 vCPUs (Intel Xeon).", "Together these used 13 vCPU-hours."]}}